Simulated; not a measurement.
{"formula": "Sr2Ir3ZnSn4", "space_group": "P-4m2", "property": "Mössbauer parameters", "of": {"nucleus": "119Sn"}, "method": {"name": "r²SCAN", "program": "dft", "known_error": "In our tests its isomer shifts missed 27 measured ones by 0.12 mm/s on average, and its splittings were typically a quarter off, and too large for tin(II)."}, "notes": ["The parameters are for atoms at rest. Velocities are for the γ ray of 23.87 keV. The splitting has the sign of eQVzz, for the excited level's tabulated quadrupole moment Q of −132 mb (Stone, IAEA, INDC(NDS)-0833, 2021). A site's number counts its element's sites in the structure's order.", "The isomer shift is against CaSnO₃ or SnO₂, from the density at the nucleus by a straight line that is fitted to the measured shifts of 27 sites. How well it ranks similar crystals hasn't been tested.", "Spin–orbit coupling is left out, which can move the gradients at and beside Ir and Sn. In our tests it moved some heavy elements' by next to nothing, and Bi's in Bi₂Se₃ by over half."], "values": {"sites": {"Sn1": {"isomer_shift_mm_per_s": 1.61, "quadrupole_splitting_mm_per_s": 0.58, "Vzz_1e21_V_per_m2": -6.95, "asymmetry": 0, "Vzz_axis": "along c"}, "Sn2": {"isomer_shift_mm_per_s": 1.63, "quadrupole_splitting_mm_per_s": 0.61, "Vzz_1e21_V_per_m2": -7.3, "asymmetry": 0, "Vzz_axis": "along c"}, "Sn3": {"isomer_shift_mm_per_s": 1.69, "quadrupole_splitting_mm_per_s": -0.6, "Vzz_1e21_V_per_m2": 7.11, "asymmetry": 0.28, "Vzz_axis": "at right angles to c"}}, "mean_isomer_shift_mm_per_s": 1.65}, "structure": {"cell": {"a": 4.536, "c": 11.021}, "sites": [["Sr", "2g", 0, 0.5, 0.2494], ["Ir", "1a", 0, 0, 0], ["Ir", "2g", 0, 0.5, 0.6279], ["Zn", "1b", 0.5, 0.5, 0], ["Sn", "1c", 0.5, 0.5, 0.5], ["Sn", "1d", 0, 0, 0.5], ["Sn", "2g", 0, 0.5, 0.8676]], "relaxed_in": "r²SCAN", "starting_structure": "a calculated one from the Alexandria database"}, "ground_state": {"method": "r²SCAN", "program": "dft", "energy_above_hull_meV_per_atom": 78, "magnetic_order": "none"}, "notes_on_the_results": {"notes": ["By Löwdin's projections, Sn1's valence shell holds 1.32 s and 2.62 p electrons, of which the p orbital along the axis of Vzz holds 0.97 electrons, and the two across it 0.83 each on average; Sn2's valence shell holds 1.33 s and 2.62 p electrons, of which the p orbital along the axis of Vzz holds 0.97 electrons, and the two across it 0.83 each on average; Sn3's valence shell holds 1.40 s and 3.06 p electrons, of which the p orbital along the axis of Vzz holds 1.08 electrons, and the two across it 0.99 each on average. These counts move charge from anions to cations, so they compare only between sites with like neighbours, and to about 0.03 electron. In our tests an imbalance of under 0.2 electron followed the gradient poorly. In a few test crystals an s electron was worth about +3.6 mm/s of shift, and a p electron −0.4."]}, "run_times": {"this_property": ["r²SCAN single point with electric field gradients (10 atoms, 1,690 k-points): 30 s on 16 vCPUs (AMD EPYC).", "r²SCAN single point with electric field gradients (10 atoms, 784 k-points): 55 s on 4 vCPUs (AMD EPYC).", "r²SCAN single point (10 atoms, 384 k-points): 36 s on 4 vCPUs (AMD EPYC).", "Together these used 14 vCPU-minutes."]}}